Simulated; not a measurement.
{"formula": "BaCuF6", "space_group": "R-3m", "property": "electric field gradients and quadrupole couplings", "method": {"name": "r²SCAN", "program": "dft", "known_error": "In our tests on 74 crystals, none a known magnet or with a U, 83 quadrupole couplings lay typically 10% from the measured ones, but small ones can be far off, and in four salts with nearly degenerate d orbitals Fe's Mössbauer splittings were mostly 1.6 to 3 times too large."}, "notes": ["The gradients are for atoms at rest. Vzz is the tensor's principal value of largest size. A coupling is the size of eQVzz/h, for the isotope's tabulated quadrupole moment Q (Stone, IAEA, INDC(NDS)-0833, 2021).", "The gradients are those of the magnetic state, whose order, uneven filling of the orbitals or slight distortion can give a site a gradient or an asymmetry that the structure's symmetry forbids. Where it makes a site's atoms differ, the largest is given. An NQR line leaves out the hyperfine field of that order, which would split it.", "The remaining notes are on the crystal's structure and ground state.", "Without a U, r²SCAN can turn an insulating oxide or halide with moments into a metal.", "r²SCAN can give a metal moments that are too large, or that the real one lacks, and can choose the wrong order."], "caution": "Some of these results are doubtful; see the notes after them.", "values": {"sites": {"Ba": {"Vzz_1e21_V_per_m2": 10.2, "asymmetry": 0.0, "isotope": "137Ba", "quadrupole_coupling_size_MHz": 58.0, "highest_NQR_line_MHz": 29.0}, "Cu": {"Vzz_1e21_V_per_m2": 0.25, "asymmetry": 0.0, "Vzz_axis": "along c", "isotope": "63Cu", "quadrupole_coupling_size_MHz": 1.33, "highest_NQR_line_MHz": 0.665}, "F": {"Vzz_1e21_V_per_m2": 20.5, "asymmetry": 0.14}}}, "structure": {"cell": {"a": 5.159, "c": 14.381}, "sites": [["Ba", "3a", 0, 0, 0], ["Cu", "3b", 0, 0, 0.5], ["F", "18h", 0.1642, 0.8358, 0.426]], "relaxed_in": "r²SCAN", "starting_structure": "a calculated one from the Alexandria database"}, "ground_state": {"method": "r²SCAN", "program": "dft", "energy_above_hull_meV_per_atom": 37, "magnetic_order": "ferromagnetic", "kind_of_order_is_decided_in_this_method": false}, "notes_on_the_results": {"notes": ["By Löwdin's projections, Cu's d orbitals hold 8.73 electrons, and dxy + dx²−y² − (dxz + dyz)/2 − dz² is +0.02, with z along the axis of Vzz. These counts move charge from anions to cations, so they compare only between sites with like neighbours, and to about 0.03 electron. A positive imbalance makes Vzz more positive, but uneven p orbitals, which aren't counted, often outweigh it.", "At Ba and F, a coarser mesh of k-points may change the gradient by up to a quarter, or by 0.04 × 10²¹ V/m² where it is small.", "The remaining notes are on the crystal's structure and ground state.", "Another structure of this formula, one from Alexandria in space group R-3m too but with its atoms arranged differently, lies 26 meV per atom below the crystal.", "The magnetic order is undecided, since the lowest states are too close to rank with confidence.", "The Cu ions lie on a symmetry axis and, by a rough count from the net moment, may have their d level partly filled. Uniform strains that split it led to no clearly lower state, but no run started from a Jahn–Teller distortion that alternates from ion to ion. So r²SCAN could have missed a gap that needs such a distortion, or an order of the orbitals or charges."]}, "run_times": {"this_property": ["r²SCAN single point with electric field gradients, 2 runs (8 atoms, spin-polarised): 22 s (2,000 k-points) and 40 s (3,584 k-points) on 16 vCPUs (AMD EPYC).", "r²SCAN single point (8 atoms, 800 k-points, spin-polarised): 54 s on 4 vCPUs (AMD EPYC).", "Together these used 20 vCPU-minutes."]}}